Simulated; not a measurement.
{"formula": "Y2CoZn", "space_group": "P2_1/m", "property": "magnetic ground state among collinear orders", "method": {"name": "r²SCAN", "program": "dft", "known_error": "On metals of V to Ni other than oxides and halides in our tests, it told rightly whether a magnet has a net moment or is an antiferromagnet in 82 of 96, made strong magnets' net moments 14% too large on average, and gave moments to 13 of 22 that have no magnetic order. Its competing phases and elements may have used any of our builds. Put on one zero, their energies agreed within 0.13 meV per atom in nine of ten, but about one magnetic run in fifty ended in another state."}, "notes": ["The moments are spins alone, and a site's is that within a sphere whose radius is about 0.4 of its atom's shortest bond.", "A label such as Y2 counts that element's sites, in the structure's order.", "r²SCAN puts the magnetic metals Cr, Fe and Co too low in energy beside many of their compounds, so one that has been made can seem unstable, most of all where that element is among its competing phases.", "Plain r²SCAN's moments in the antiferromagnetic metals that we tested were about right where the measured ones are large, but 1 to 2 μB too high where those are about 2 μB or less. Plain r²SCAN also gives moments, small or large, to many metals that have no magnetic order."], "caution": "Some of these results are doubtful; see the notes after them.", "values": {"magnetic_order": "antiferromagnetic", "kind_of_order_is_decided_in_this_method": true, "net_moment_μB_per_formula_unit": 0.0, "site_moments_μB": {"Y2": [0.07, -0.07], "Co": [1.33, -1.33]}, "list_of_orders": [{"order": "the ground state's order (spins opposed in none of the Co–Co pairs at 4.02 Å, all at 4.61 Å, all at 4.66 Å and all at 5.06 Å)", "energy_meV_per_magnetic_atom": -34}, {"order": "spins opposed in none of the Co–Co pairs at 4.02 Å, none at 4.61 Å, all at 4.66 Å and all at 5.06 Å", "energy_meV_per_magnetic_atom": -9.5}, {"order": "spins opposed in none of the Co–Co pairs at 4.02 Å, all at 4.61 Å, none at 4.66 Å and none at 5.06 Å", "energy_meV_per_magnetic_atom": -2.0}, {"order": "spins opposed in none of the Co–Co pairs at 4.02 Å, none at 4.61 Å, all at 4.66 Å and none at 5.06 Å", "energy_meV_per_magnetic_atom": -0.7}, {"order": "parallel spins on Co", "energy_meV_per_magnetic_atom": 0}, {"order": "spins opposed in all of the Co–Co pairs at 4.02 Å, half at 4.61 Å, half at 4.66 Å and half at 5.06 Å", "energy_meV_per_magnetic_atom": 6.2}]}, "structure": {"cell": {"a": 5.833, "b": 4.079, "c": 7.892, "beta": 110.7}, "sites": [["Y", "2e", 0.2111, 0.25, 0.4387], ["Y", "2e", 0.2213, 0.25, 0.9178], ["Co", "2e", 0.6274, 0.25, 0.2812], ["Zn", "2e", 0.6412, 0.25, 0.7834]], "relaxed_in": "r²SCAN", "starting_structure": "a calculated one from the Alexandria database"}, "ground_state": {"method": "r²SCAN", "program": "dft", "energy_above_hull_meV_per_atom": 82}, "notes_on_the_results": {"notes": ["By their coarse meshes of k-points, the list's energies can be several meV off.", "Another structure of this formula, one built by analogy in space group Fm-3m, lies 58 meV per atom below the crystal.", "Spins are parallel out to 4.08 Å, and opposed in all of the Co–Co pairs at 4.63 Å and in all at 4.68 Å. The spins form alternating (001) layers, 3.2 to 4.2 Å apart.", "This is the lowest state found from 11 collinear starts. The list's distances and energies, per Co, are from rougher runs with fewer k-points, on the structure relaxed from parallel spins. With the two compared states relaxed and with the full k-points, this state lies 42 meV per Co below the state whose large Co spins are parallel. The list leaves out further states, from +3.6 up."]}}